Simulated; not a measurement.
{"formula": "HoWC2", "space_group": "Pnma", "property": "Bader charges", "method": {"name": "r²SCAN, with Bader's analysis of the density", "program": "our DFT code", "known_error": "In our tests on ten compounds of lanthanides with 4f in the core, our DFT code's charge on the lanthanide was 0.03 to 0.08 e higher than VASP's, and no other element's differed by more."}, "notes": ["Sites are numbered by element in the order of the structure's list, and are given only where an element's atoms differ by 0.05 e or more.", "A Bader charge is not an oxidation state: in a salt it's usually smaller, and in an alloy it also counts how the atoms share the space.", "Our own script averages the atoms' charges, and gives any maximum of the density on a bond between two like atoms of a non-metal or metalloid to those atoms.", "Electrons between the atoms, as in an electride, count as an atom's unless the density has a maximum there.", "The values leave out spin–orbit coupling.", "The remaining notes are on the crystal's structure and ground state.", "Ho is calculated as trivalent, with its 4f electrons held in the core, so their moment and levels are left out. Its PAW file is pslibrary's, regenerated with an added f projector that was set by agreement with VASP.", "The ground state's values with spin–orbit coupling are our DFT code's without it, plus the changes that VASP finds in r²SCAN, since our DFT code can't add it with our PAW files that hold 4f electrons in the core."], "values": {"mean_charges_e": {"Ho": 1.75, "W": 1.61, "C": -1.68}, "charges_of_unlike_sites_e": {"C1": -1.64, "C2": -1.72}, "mean_basin_volumes_Å3": {"Ho": 13.3, "W": 12.8, "C": 12.6}}, "structure": {"cell": {"a": 5.698, "b": 3.353, "c": 10.743}, "sites": [["Ho", "4c", 0.0866, 0.25, 0.1372], ["W", "4c", 0.402, 0.25, 0.889], ["C", "4c", 0.1589, 0.25, 0.7529], ["C", "4c", 0.2239, 0.25, 0.4838]], "relaxed_in": "r²SCAN", "starting_structure": "a calculated one from the Materials Project"}, "ground_state": {"method": "r²SCAN", "program": "our DFT code", "energy_above_hull_meV_per_atom": 0, "magnetic_order_without_4f_moments": "none"}, "run_times": {"this_property": ["Our DFT code, r²SCAN single point with Bader charges (16 atoms, 448 k-points): 15 s on 16 vCPUs (AMD EPYC)."]}}